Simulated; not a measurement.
{"material": "amorphous SiO₂/largely crystalline HfO₂ with an oxide layer of 75% Dy and 25% Ge", "family": "dipole layers between amorphous silica and largely crystalline hafnia", "design": {"dopant": "Ge", "codopant": "Dy", "share": 75}, "added_cations_1e14_per_cm2": {"Dy": 5.44, "Ge": 1.81}, "method": "Learned potentials made this structure. NEP89 quenched the two films, and PET-MAD relaxed them, and then, with every mass set to 25 u, melted the middle of the stack at 5000 K, held it at 3200 K for 4.5 ps, cooled it to 1400 K in 9 ps and then to 100 K, and relaxed it. r²SCAN in our DFT code at 500 eV (PAW, Γ point, dipole correction) then relaxed it for up to 12 steps, towards 0.12 eV/Å. Atoms tagged 0 stayed where the potentials put them, and those tagged 2 moved as one body. The undoped stacks' and crystalline oxides' values were calculated beforehand in our DFT code, with the same PAW files. A threshold shift is the vacuum step of a blank, which is the same stack with a layer of HfO₂, less this stack's. The learned potential is poor for open 4f shells, so it melted Y in place of Dy, and only the DFT relaxation tells the two apart. There Dy is trivalent, with its 4f electrons held in the core, so their levels are left out of the gap.", "check_against_measurements": "This method missed its check: for six elements, differences between mean shifts were 0.32 V off, where 0.25 was allowed and predicting no change gives 0.44. That supports a large change's direction, and not its size. The other quantities are unchecked. Measured with Dy alone, in other stacks: about −0.25 V from a 1 nm cap, of which an unknown share reached the interface (Van Elshocht et al., Journal of Vacuum Science and Technology B 27, 209, 2009). No measured shift was compared for Ge.", "limits": "There is no silicon channel, gate metal or fixed charge, and the layer was put at the interface by hand. The potentials have no explicit long-range electrostatics. PET-MAD's energies favour large dipoles more than r²SCAN's do, so it probably exaggerates differences between layers. The slab's free faces can set its gap. The melt's height is fixed by an assumed volume for each oxide, which the added thickness mostly repeats.", "note": "This is one small glass. Its step scatters from glass to glass by 0.6 to 1.2 V, depending on the layer, so only the mean of many is a prediction. A state's shares are as our DFT code divides it among the atoms, and another division would give other shares.", "caution": "Some of these results are doubtful; see the notes after them.", "zero_of_the_shifts": "The blank only adds HfO₂ to HfO₂, which should shift nothing, yet its vacuum step lies 0.26 ± 0.05 V from that of the stack with no layer, for an unknown cause. So the zero of these shifts is unsure by about that much, and those from the blank were mostly more negative than the measured ones.", "threshold_shift_of_all_cells_V": {"mean": -0.312, "standard_error": 0.073, "cells": 125, "mean_from_the_stack_with_no_layer": -0.043}, "r2SCAN": {"vacuum_step_hafnia_less_silica_eV": -0.905, "slab_gap_eV": 4.162, "highest_filled_state_shares": {"O": 0.96, "Si": 0.0, "Hf": 0.02, "Dy": 0.02, "Ge": 0.0}, "lowest_empty_state_shares": {"O": 0.43, "Si": 0.0, "Hf": 0.57, "Dy": 0.0, "Ge": 0.0}, "threshold_shift_V": 0.109, "largest_force_left_eV_per_angstrom": 0.03, "dopants": {"Dy": {"effective_coordination_number": 5.1, "oxygen_bond_angstrom": 2.247, "share_of_its_oxygens_on_Si": 0.26, "share_of_its_oxygens_on_Hf": 0.61}, "Ge": {"effective_coordination_number": 3.85, "oxygen_bond_angstrom": 1.751, "share_of_its_oxygens_on_Si": 0.38, "share_of_its_oxygens_on_Hf": 0.38}}, "Si_O_Si_bridges": 43, "oxygens_on_one_Si": 10, "O_O_bonds": 0}, "structure_from_the_learned_potentials": {"cell_angstrom": [10.5, 10.5, 29.0], "elements": "O Si O O Si O O O Si O O O Si Si O O Si O O Si Si Si O O O O O O O Si Si O O Si O Si Si O Si O O O O O O O Si O O Si O Si O Si O Si O O O Si O O O Si O O Si Si O O O O O O Hf O O Hf O Hf O Hf O O Hf O O O O O O Hf O O Hf Hf O O Hf O Hf O O O O O O Hf Hf Hf O Hf O Hf Hf O Hf O O O O Hf O O O Hf Hf O O Hf O O O Hf O O Hf O O O Hf O O O Dy O O O Dy O Dy O Dy Ge Dy Ge O O O O O O O Dy O", "tags": "111010011110011110000000011011011100110100001000111110100110100100001011222122221211212122112121111122112111112221121122112212211222121112221221111111111111111111111", "positions_angstrom": [[9.631, 5.391, 12.391], [9.711, 9.725, 11.999], [5.962, 6.14, 9.143], [5.727, 4.44, 7.305], [4.07, 1.774, 18.955], [9.86, 3.636, 5.905], [4.069, 10.345, 7.644], [7.728, 7.762, 10.611], [0.864, 1.812, 11.799], [6.846, 3.724, 9.591], [2.965, 8.317, 12.223], [3.89, 1.062, 5.301], [5.192, 7.603, 6.089], [5.145, 0.834, 11.313], [0.788, 5.048, 10.128], [3.193, 5.796, 9.158], [1.611, 6.168, 9.257], [2.062, 2.992, 5.654], [9.553, 6.292, 6.063], [6.739, 4.906, 8.462], [4.602, 10.347, 6.098], [10.162, 10.208, 6.531], [0.714, 2.523, 7.841], [4.682, 3.587, 5.217], [3.867, 2.398, 7.56], [8.503, 9.389, 13.036], [3.598, 4.005, 12.888], [0.279, 1.008, 5.734], [8.734, 1.979, 9.204], [8.459, 8.614, 9.461], [3.622, 2.554, 5.94], [1.459, 7.544, 10.134], [4.859, 1.658, 12.696], [4.49, 8.299, 11.608], [6.201, 0.14, 6.266], [4.479, 6.776, 8.933], [1.555, 7.694, 11.744], [0.77, 1.629, 10.186], [4.22, 1.172, 8.586], [3.946, 1.058, 10.179], [7.399, 4.626, 5.329], [4.439, 8.884, 5.391], [8.222, 4.952, 7.776], [5.248, 6.187, 5.294], [5.914, 1.467, 8.625], [1.017, 6.368, 7.77], [5.783, 4.693, 5.712], [9.318, 7.638, 8.399], [0.624, 3.393, 12.168], [0.552, 4.95, 11.736], [2.514, 2.346, 19.16], [3.5, 2.469, 13.202], [2.314, 1.586, 12.494], [8.778, 4.847, 6.229], [5.18, 9.77, 11.723], [7.301, 9.563, 6.769], [8.658, 9.953, 5.99], [10.336, 0.697, 12.379], [4.016, 1.592, 17.314], [10.303, 7.266, 7.154], [6.663, 1.357, 10.967], [10.142, 0.188, 8.085], [4.367, 7.405, 7.459], [7.111, 2.11, 9.533], [7.586, 9.566, 8.371], [0.325, 8.695, 6.5], [10.347, 1.604, 8.852], [0.586, 2.57, 6.226], [8.796, 6.105, 17.237], [6.732, 8.081, 6.366], [9.37, 9.663, 10.404], [4.387, 7.953, 10.039], [8.72, 9.501, 21.769], [5.221, 6.779, 21.968], [1.721, 8.253, 23.354], [9.389, 0.682, 17.935], [3.462, 1.857, 23.777], [10.467, 0.416, 22.247], [5.214, 4.249, 21.771], [10.467, 5.665, 22.254], [7.06, 5.324, 20.005], [5.223, 8.252, 23.358], [6.107, 6.358, 17.836], [3.563, 7.651, 15.43], [6.968, 0.415, 22.255], [3.351, 5.195, 20.079], [6.966, 1.854, 23.783], [4.135, 4.326, 17.526], [10.471, 9.548, 23.721], [1.718, 6.778, 21.966], [0.831, 2.069, 16.846], [7.957, 6.945, 18.849], [1.717, 1.529, 21.962], [9.703, 4.053, 15.26], [8.715, 3.001, 23.358], [0.814, 1.012, 18.633], [3.308, 7.952, 20.113], [8.284, 2.865, 12.934], [2.248, 8.613, 16.648], [5.367, 5.784, 15.321], [1.715, 3.0, 23.355], [6.974, 9.548, 23.731], [1.568, 9.643, 18.414], [2.17, 4.891, 15.334], [3.47, 7.108, 23.777], [8.259, 3.288, 18.029], [5.232, 2.803, 19.385], [5.093, 4.794, 19.213], [8.416, 2.845, 19.914], [1.487, 4.235, 19.695], [10.467, 1.854, 23.779], [3.468, 5.665, 22.253], [8.72, 6.779, 21.967], [2.596, 3.468, 16.603], [9.209, 2.218, 16.45], [8.717, 1.532, 21.965], [1.293, 7.826, 19.703], [10.339, 0.187, 20.202], [3.473, 9.551, 23.729], [10.472, 7.106, 23.782], [0.347, 5.809, 20.132], [8.586, 9.838, 19.421], [5.226, 9.499, 21.773], [5.218, 1.528, 21.969], [6.82, 8.46, 19.826], [8.722, 8.252, 23.355], [6.968, 5.664, 22.256], [9.683, 8.052, 19.538], [4.077, 0.386, 19.809], [3.468, 0.415, 22.252], [6.958, 4.297, 23.732], [1.724, 9.5, 21.768], [7.353, 2.754, 15.597], [5.215, 3.003, 23.357], [7.456, 0.984, 20.015], [10.405, 2.816, 19.768], [4.838, 8.98, 19.609], [8.709, 4.251, 21.774], [6.972, 7.105, 23.783], [1.715, 4.25, 21.772], [5.459, 7.592, 16.216], [10.46, 4.297, 23.728], [3.464, 4.3, 23.729], [5.583, 0.214, 15.169], [8.895, 9.053, 15.75], [1.67, 7.069, 17.957], [7.023, 8.092, 15.065], [7.772, 5.556, 14.125], [7.212, 1.302, 13.991], [8.015, 8.784, 17.696], [0.349, 5.882, 16.415], [0.457, 8.089, 15.804], [7.441, 7.367, 12.795], [4.081, 0.736, 15.736], [3.671, 5.886, 13.976], [8.879, 4.286, 13.645], [0.345, 8.565, 12.313], [4.472, 8.802, 17.634], [1.253, 4.439, 17.757], [2.636, 10.324, 15.727], [8.89, 0.659, 15.255], [1.584, 6.13, 12.359], [5.256, 7.229, 12.533], [7.177, 4.838, 16.186], [3.485, 2.265, 14.869]]}, "structure_after_r2SCAN": {"cell_angstrom": [10.5, 10.5, 29.0], "elements": "O Si O O Si O O O Si O O O Si Si O O Si O O Si Si Si O O O O O O O Si Si O O Si O Si Si O Si O O O O O O O Si O O Si O Si O Si O Si O O O Si O O O Si O O Si Si O O O O O O Hf O O Hf O Hf O Hf O O Hf O O O O O O Hf O O Hf Hf O O Hf O Hf O O O O O O Hf Hf Hf O Hf O Hf Hf O Hf O O O O Hf O O O Hf Hf O O Hf O O O Hf O O Hf O O O Hf O O O Dy O O O Dy O Dy O Dy Ge Dy Ge O O O O O O O Dy O", "tags": "111010011110011110000000011011011100110100001000111110100110100100001011222122221211212122112121111122112111112221121122112212211222121112221221111111111111111111111", "positions_angstrom": [[9.602, 5.442, 12.206], [9.667, 9.753, 11.949], [5.951, 6.13, 9.153], [5.727, 4.44, 7.305], [3.894, 1.986, 18.64], [9.86, 3.636, 5.905], [4.069, 10.345, 7.644], [7.676, 7.786, 10.535], [0.83, 1.83, 11.773], [6.84, 3.717, 9.585], [2.864, 8.424, 12.1], [3.89, 1.062, 5.301], [5.192, 7.603, 6.089], [5.126, 0.84, 11.25], [0.824, 5.003, 10.067], [3.204, 5.796, 9.175], [1.619, 6.158, 9.238], [2.062, 2.992, 5.654], [9.553, 6.292, 6.063], [6.739, 4.906, 8.462], [4.602, 10.347, 6.098], [10.162, 10.208, 6.531], [0.714, 2.523, 7.841], [4.682, 3.587, 5.217], [3.867, 2.398, 7.56], [8.422, 9.439, 12.937], [3.52, 4.086, 12.554], [0.279, 1.008, 5.734], [8.734, 1.979, 9.186], [8.459, 8.624, 9.43], [3.622, 2.554, 5.94], [1.399, 7.552, 10.063], [4.842, 1.766, 12.553], [4.388, 8.363, 11.515], [6.201, 0.14, 6.266], [4.479, 6.776, 8.933], [1.474, 7.732, 11.665], [0.764, 1.627, 10.169], [4.22, 1.172, 8.586], [3.91, 1.048, 10.154], [7.399, 4.626, 5.329], [4.439, 8.884, 5.391], [8.222, 4.952, 7.776], [5.248, 6.187, 5.294], [5.907, 1.472, 8.631], [1.017, 6.368, 7.77], [5.783, 4.693, 5.712], [9.318, 7.638, 8.399], [0.59, 3.408, 12.146], [0.541, 4.952, 11.663], [2.339, 2.573, 18.789], [3.463, 2.583, 12.988], [2.304, 1.601, 12.388], [8.778, 4.847, 6.229], [5.144, 9.794, 11.71], [7.301, 9.563, 6.769], [8.658, 9.953, 5.99], [10.311, 0.708, 12.344], [3.888, 1.746, 17.022], [10.303, 7.266, 7.154], [6.676, 1.305, 10.943], [10.142, 0.188, 8.085], [4.367, 7.405, 7.459], [7.121, 2.108, 9.53], [7.586, 9.566, 8.371], [0.325, 8.695, 6.5], [10.347, 1.604, 8.852], [0.586, 2.57, 6.226], [8.634, 6.32, 16.865], [6.732, 8.081, 6.366], [9.355, 9.683, 10.357], [4.348, 8.029, 9.948], [8.518, 9.741, 21.375], [5.018, 7.018, 21.575], [1.519, 8.493, 22.96], [9.217, 0.909, 17.619], [3.26, 2.097, 23.384], [10.265, 0.656, 21.854], [5.011, 4.489, 21.378], [10.265, 5.905, 21.861], [6.894, 5.521, 19.641], [5.02, 8.492, 22.965], [5.924, 6.545, 17.521], [3.377, 7.746, 15.132], [6.766, 0.654, 21.862], [3.144, 5.424, 19.698], [6.764, 2.094, 23.389], [3.945, 4.513, 17.197], [10.268, 9.788, 23.328], [1.516, 7.018, 21.572], [0.69, 2.228, 16.506], [7.807, 7.158, 18.501], [1.515, 1.769, 21.568], [9.592, 4.186, 14.966], [8.512, 3.241, 22.965], [0.652, 1.213, 18.301], [3.132, 8.166, 19.741], [8.243, 2.922, 12.591], [2.07, 8.794, 16.271], [5.23, 5.906, 15.051], [1.513, 3.24, 22.962], [6.771, 9.788, 23.338], [1.381, 9.84, 18.032], [2.004, 4.991, 14.986], [3.268, 7.348, 23.384], [8.062, 3.494, 17.666], [5.051, 3.018, 19.055], [4.895, 5.008, 18.872], [8.227, 3.068, 19.554], [1.284, 4.462, 19.318], [10.265, 2.093, 23.385], [3.266, 5.905, 21.859], [8.517, 7.019, 21.574], [2.426, 3.608, 16.29], [9.06, 2.383, 16.13], [8.515, 1.771, 21.572], [1.116, 8.058, 19.321], [10.158, 0.386, 19.832], [3.27, 9.79, 23.336], [10.269, 7.346, 23.389], [0.134, 6.026, 19.742], [8.389, 10.058, 19.06], [5.023, 9.739, 21.379], [5.016, 1.767, 21.575], [6.639, 8.652, 19.471], [8.519, 8.492, 22.962], [6.765, 5.904, 21.863], [9.502, 8.279, 19.171], [3.85, 0.595, 19.481], [3.265, 0.655, 21.858], [6.756, 4.536, 23.339], [1.522, 9.74, 21.375], [7.246, 2.919, 15.208], [5.012, 3.242, 22.964], [7.246, 1.201, 19.641], [10.213, 3.034, 19.404], [4.66, 9.195, 19.257], [8.507, 4.491, 21.381], [6.77, 7.344, 23.39], [1.513, 4.489, 21.378], [5.272, 7.734, 15.922], [10.258, 4.536, 23.335], [3.261, 4.54, 23.336], [5.517, 0.348, 14.936], [8.74, 9.19, 15.415], [1.503, 7.26, 17.592], [6.864, 8.172, 14.792], [7.593, 5.57, 13.807], [7.123, 1.404, 13.681], [7.835, 8.992, 17.352], [0.197, 6.058, 16.036], [0.299, 8.262, 15.434], [7.273, 7.427, 12.661], [4.007, 0.878, 15.471], [3.56, 5.948, 13.725], [8.752, 4.338, 13.37], [0.262, 8.569, 12.26], [4.308, 9.019, 17.279], [1.057, 4.627, 17.384], [2.548, 10.492, 15.352], [8.768, 0.805, 14.974], [1.537, 6.177, 12.271], [5.11, 7.229, 12.381], [7.029, 4.984, 15.899], [3.456, 2.452, 14.64]]}, "notes_on_the_results": {"known_limit": "Where our DFT code holds a lanthanide's 4f shell in the core, it uses pslibrary's PAW files with an added f projector. That projector was set by agreement with VASP, so a repeat in VASP isn't wholly independent. "}, "run_times": ["melt and quench of 2 cells with the learned potential PET-MAD, 64 runs (165 atoms): 2,456 to 5,057 s each on 4 vCPUs (AMD EPYC, Intel Xeon).", "r²SCAN relaxation in our DFT code, 128 runs (165 atoms): 150 to 1,393 s each on 16 vCPUs (AMD EPYC, Intel Xeon).", "HSE06 single point in our DFT code, 3 runs (165 atoms): 461 to 1,679 s each on 16 vCPUs (AMD EPYC, Intel Xeon)."]}